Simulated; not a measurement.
{"formula": "LaIr6Si4", "space_group": "P-6m2", "property": "relaxed structure and formation energy", "method": {"name": "r²SCAN", "program": "our DFT code", "known_error": "On alloys and other crystals with few anions or none in our tests, it missed measured formation enthalpies by 0.05 eV per atom and volumes by 1.5% on average. Its competing phases and elements may have used any of our builds. Put on one zero, their energies agreed within 0.13 meV per atom in nine of ten, but about one magnetic run in fifty ended in another state."}, "notes": ["A learned potential took the relaxation's first steps, and DFT finished it. No distortion of lower symmetry was looked for, except any that an order of spins or orbitals brings, so the crystal may be unstable against one.", "The values with spin–orbit coupling rest on a further run, with no atom moved. All the others leave it out. In our tests on six compounds, our DFT code and VASP differed by 0.01 eV per atom on average in the coupling's effect on the formation energy.", "The hull is built from a list of measured and predicted phases of these elements, in the same method. Most of those were relaxed by a learned potential and then loosely by DFT, which in a few left the potential's cell as it was.", "In our tests the cohesive energies of 22 transition metals missed by 0.4 eV per atom on average, and a compound carries its elements' errors in proportion.", "The states at the Fermi level are averaged over about 0.1 eV.", "A label such as Ir1 counts that element's sites, in the structure's order.", "The formation energy is relative to double hcp La, fcc Ir and diamond Si.", "Our list of phases has no other structure of this formula, so none was compared."], "values": {"formation_energy_eV_per_atom": -0.89, "energy_above_hull_meV_per_atom": 0, "cohesive_energy_eV_per_atom": 6.83, "band_gap_eV": 0.0, "states_at_fermi_level_per_eV_per_atom": 0.28, "unenhanced_sommerfeld_coefficient_mJ_per_K2_per_mol_of_atoms": 0.65, "density_g_per_cm3": 14.13, "volume_Å3_per_atom": 15.01, "magnetic_order": "none", "formation_energy_with_spin_orbit_eV_per_atom": -0.863, "band_gap_with_spin_orbit_eV": 0.0, "states_at_fermi_level_with_spin_orbit_per_eV_per_atom": 0.3, "dimensions_of_bonding": 3, "is_polar": false, "nearest_neighbours_Å": {"Ir–Si": 2.42, "La–Si": 3.11}, "neighbours": {"La": "6 Si at 3.11 Å, 12 Ir (6 at 3.11 and 6 at 3.53 Å) and 2 La at 3.87 Å", "Ir1": "5 Si (1 at 2.42 and 4 at 2.53 Å), 6 Ir (2 at 2.83 and 4 at 2.88 Å) and 2 La at 3.53 Å", "Ir2": "4 Si (2 at 2.43 and 2 at 2.52 Å), 6 Ir (2 at 2.81 and 4 at 2.88 Å) and 2 La at 3.11 Å", "Si1": "9 Ir (3 at 2.42 and 6 at 2.52 Å) [tricapped trigonal prism]", "Si2": "6 Ir (2 at 2.43 and 4 at 2.53 Å), 2 Si at 2.81 Å and 2 La at 3.11 Å"}, "lowest_mixture_of_other_formulas": [{"formula": "La5Ir19Si12", "space_group": "P-62m", "share_of_atoms": 0.654, "formation_energy_eV_per_atom": -0.983, "structure_is_by_analogy": true}, {"formula": "Ir3Si2", "space_group": "P-3m1", "share_of_atoms": 0.273, "formation_energy_eV_per_atom": -0.68, "structure_is_by_analogy": true}, {"formula": "IrSi", "space_group": "Pnma", "share_of_atoms": 0.073, "formation_energy_eV_per_atom": -0.731, "structure_is_from": "the Materials Project"}], "energy_above_that_mixture_meV_per_atom": -8}, "structure": {"cell": {"a": 7.019, "c": 3.868}, "sites": [["La", "1a", 0, 0, 0], ["Ir", "3j", 0.5325, 0.4675, 0], ["Ir", "3k", 0.2001, 0.7999, 0.5], ["Si", "1c", "1/3", "2/3", 0], ["Si", "3k", 0.8001, 0.1999, 0.5]], "relaxed_in": "r²SCAN", "before_relaxation": {"source": "a calculated one from the Alexandria database", "space_group": "P-6m2", "cell": {"a": 7.072, "c": 3.883}, "sites": [["La", "1a", 0, 0, 0], ["Ir", "3j", 0.5328, 0.4672, 0], ["Ir", "3k", 0.1998, 0.8002, 0.5], ["Si", "1c", "1/3", "2/3", 0], ["Si", "3k", 0.8005, 0.1995, 0.5]]}}, "notes_on_the_results": {"notes": ["The relaxed crystal is itself among the listed phases, one from Alexandria.", "No lower state came from starting with parallel spins."]}, "run_times": {"relaxation_and_ground_state": ["The learned potential PET-MAD, first guess at the structure, which DFT may not use (11 atoms): 16 s on 4 vCPUs (AMD EPYC).", "Our DFT code, r²SCAN single point, 5 runs (11 atoms): from 10 s (225 k-points, light settings) to 20 s (637 k-points) on 4 vCPUs (AMD EPYC), summing to 81 s.", "Our DFT code, r²SCAN relaxation (11 atoms, 270 k-points, 5 steps): 26 s on 4 vCPUs (AMD EPYC).", "Our DFT code, r²SCAN single point with band energies (11 atoms, 360 k-points, bands at 144 k-points): 15 s on 16 vCPUs (AMD EPYC).", "Our DFT code, r²SCAN single point with density of states (11 atoms, 128 k-points, 1,024-point k-mesh for the density of states): 21 s on 4 vCPUs (AMD EPYC).", "Our DFT code, r²SCAN+SOC single point with density of states (11 atoms, 128 k-points, 1,024-point k-mesh for the density of states): 26 s on 16 vCPUs (AMD EPYC).", "Together these used 21 vCPU-minutes."]}}